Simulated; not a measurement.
{"material": "a (110) superlattice of rock-salt MgO and BeO, with 7 and 1 planes of cations in turn, stress-free", "wanted": "its energy against competing phases", "series": ["a (hkl) superlattice of rock-salt MgO and BeO, with 7 and 1 planes of cations in turn, stress-free: the layers' plane changes", "a (110) superlattice of rock-salt MgO and BeO, stress-free: the number of planes of each changes"], "method": "Plane-wave PAW DFT in VASP 6.6.1 (a patched build, r10), at 0 K and without spin, in a neutral periodic cell, Mg₁₄Be₂O₁₆. It has a cutoff of 600 eV, mostly the GW potentials, a correction for Pulay stress, and 12 k-points, moved a quarter of a step off Γ. The learned potential PET-MAD searched for distortions from 34 shaken starts, and PBEsol relaxed its lowest 2 minima and went on from the lowest. Each functional relaxed the atoms and the lattice itself, and went on downhill wherever a vibration at Γ was unstable, alone or with a strain, whose stiffness was taken from the learned potential. So only distortions with this cell's period were tried. PBEsol then relaxed the cell again from the lowest minimum of at least eight more searches, each four times as long as the first and from another seed. None ended in another form of this phase that was clearly lower. Lower forms may remain. Each other phase has its own search and relaxations, in a cell and on a k-mesh of its own. The wurtzite cell had no test of its vibrations in DFT. HSE06's energies are for the r²SCAN+rVV10 structures, as PBEsol's on a fine k-mesh plus the hybrid's change from it on a coarse one.", "definitions": "A formula unit is that of the undoped host, MgO, with its share of any added or missing atoms. Energies have no zero-point or thermal part, and no surfaces. A cell's framework is the bonds of the cations on Mg's sites, up to 1.3 times each one's mean length. The cell counts as its phase while it keeps most of the ideal framework's bonds, gains few others, and keeps roughly its shape, so it may be tilted, distorted, or rebuilt around a dopant. Coordinations are Hoppe's effective ones. Wurtzite includes its flattened form, in which each atom has five bonds. Other compounds of these elements, which weren't tried, may lie lower.", "known_errors": ["Against measurements, where the first method is judged by marks that were set beforehand.", "Whether (Be,Mg)O films grow as rock salt or as wurtzite, in r²SCAN+rVV10, PBEsol, the LDA and HSE06: it's right in 2, 2, 2 and 2 of 2 (mark 100%). That passes.", "No superlattice has a check against measurements.", "No energy of splitting has a check against measurements.", "In four cases, finer k-meshes moved these energies by up to 1.5 meV per formula unit (6% of that difference), and HSE06's by up to 4 meV (1% of that one).", "The learned potential slightly favours polar forms. Of the first 135 cells that were searched again from another seed, two ended lower, by 1 and 4 meV per formula unit. "], "a_formula_unit_could_split_into": {"rock-salt MgO": 0.875, "wurtzite BeO": 0.125}, "its energy over the compounds into which it could split, in meV per formula unit": {"r²SCAN+rVV10": 129.1, "PBEsol": 126.2, "LDA": 133.0, "HSE06": 126.9, "methods_agree_on_the_sign": "yes"}, "each_phase_in_r²SCAN+rVV10": {"rock-salt": {"space_group": "Pm", "a_b_c_A": [4.154, 4.154, 4.205], "volume_per_formula_unit_A3": 18.14, "mean_bond_A_and_coordination": {"Mg": [2.09, 5.9], "Be": [1.585, 3.0]}, "framework's_bonds": {"ideal": 96, "lost": 6, "new": 0}, "largest_shift_from_an_ideal_site_A": 0.87, "HSE06_gap_eV": 6.62}, "rock-salt MgO": {"space_group": "Fm-3m", "a_b_c_A": [4.187, 4.187, 4.187], "volume_per_formula_unit_A3": 18.35, "mean_bond_A_and_coordination": {"Mg": [2.093, 6.0]}, "framework's_bonds": {"ideal": 48, "lost": 0, "new": 0}, "largest_shift_from_an_ideal_site_A": 0.0, "HSE06_gap_eV": 6.66}, "wurtzite BeO": {"space_group": "P6_3mc", "a_b_c_A": [2.691, 2.691, 4.37], "volume_per_formula_unit_A3": 13.7, "mean_bond_A_and_coordination": {"Be": [1.645, 4.0]}, "framework's_bonds": {"ideal": 16, "lost": 0, "new": 0}, "largest_shift_from_an_ideal_site_A": 0.03, "HSE06_gap_eV": 9.6}}, "run_times": ["a search with the learned potential PET-MAD, 3 runs (8 to 32 atoms): 26 to 97 s each on 16 vCPUs (AMD EPYC).", "PBEsol relaxation in VASP, 6 runs (32 atoms): 60 to 75 s each on 32 vCPUs (AMD EPYC, Intel Xeon).", "PBEsol forces on displaced atoms in VASP, 4 runs (32 atoms): 502 to 656 s each on 32 vCPUs (AMD EPYC, Intel Xeon).", "r²SCAN+rVV10 relaxation in VASP (32 atoms): 396 s on 32 vCPUs (AMD EPYC).", "PBEsol permittivity and Born charges by perturbation theory in VASP, 2 runs (32 atoms): 174 to 177 s each on 32 vCPUs (AMD EPYC).", "r²SCAN+rVV10 forces on displaced atoms in VASP, 6 runs (32 atoms): 272 to 535 s each on 32 vCPUs (AMD EPYC, Intel Xeon).", "r²SCAN+rVV10 relaxation under constant forces in VASP (32 atoms): 292 s on 32 vCPUs (AMD EPYC).", "PBEsol relaxation under constant forces in VASP (32 atoms): 82 s on 32 vCPUs (AMD EPYC).", "LDA relaxation in VASP (32 atoms): 75 s on 32 vCPUs (AMD EPYC).", "LDA forces on displaced atoms in VASP, 3 runs (32 atoms): 97 to 214 s each on 32 vCPUs (AMD EPYC, Intel Xeon).", "LDA permittivity and Born charges by perturbation theory in VASP (32 atoms): 172 s on 32 vCPUs (AMD EPYC).", "LDA relaxation under constant forces in VASP (32 atoms): 52 s on 32 vCPUs (Intel Xeon).", "a search with the learned potential PET-MAD, 8 runs (32 atoms): 76 to 138 s each on 32 vCPUs (AMD EPYC, Intel Xeon).", "r²SCAN+rVV10 levels on a fine mesh in VASP (32 atoms): 89 s on 32 vCPUs (AMD EPYC).", "PBEsol levels on a fine mesh in VASP, 2 runs (32 atoms): 62 to 82 s each on 32 vCPUs (AMD EPYC).", "LDA levels on a fine mesh in VASP (32 atoms): 72 s on 32 vCPUs (AMD EPYC).", "HSE06 single point in VASP, 3 runs (8 to 32 atoms): 30 to 519 s each on 32 vCPUs (AMD EPYC).", "dielectric-dependent hybrid single point in VASP (32 atoms): 386 s on 32 vCPUs (AMD EPYC).", "PBEsol relaxation in VASP, 4 runs (8 to 16 atoms): 9 to 29 s each on 16 vCPUs (AMD EPYC, Intel Xeon).", "PBEsol forces on displaced atoms in VASP (16 atoms): 86 s on 16 vCPUs (AMD EPYC).", "r²SCAN+rVV10 relaxation in VASP, 2 runs (8 to 16 atoms): 57 to 439 s each on 16 vCPUs (AMD EPYC, Intel Xeon).", "PBEsol permittivity and Born charges by perturbation theory in VASP (16 atoms): 111 s on 16 vCPUs (Intel Xeon).", "r²SCAN+rVV10 forces on displaced atoms in VASP (16 atoms): 383 s on 16 vCPUs (AMD EPYC).", "LDA relaxation in VASP, 2 runs (8 to 16 atoms): 5 to 36 s each on 16 vCPUs (Intel Xeon).", "LDA forces on displaced atoms in VASP (16 atoms): 42 s on 16 vCPUs (AMD EPYC).", "PBEsol levels on a fine mesh in VASP, 2 runs (8 to 16 atoms): 25 to 38 s each on 16 vCPUs (AMD EPYC, Intel Xeon)."]}